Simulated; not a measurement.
{"formula": "Ni4Pt3", "space_group": "R3", "property": "magnetic ground state among collinear orders", "method": {"name": "r²SCAN", "program": "dft", "known_error": "On metals of V to Ni other than oxides and halides in our tests, it told rightly whether a magnet has a net moment or is an antiferromagnet in 82 of 96, made strong magnets' net moments 14% too large on average, and gave moments to 13 of 22 that have no magnetic order. Its competing phases and elements may have used one too. Put on one zero, their energies agreed within 0.13 meV per atom in nine of ten, but about one magnetic run in fifty ended in another state."}, "notes": ["The moments are spins alone, and a site's is that within a sphere whose radius is about 0.4 of its atom's shortest bond.", "A label such as Ni1 counts that element's sites, in the structure's order.", "The values with spin–orbit coupling rest on a further run, with no atom moved and the spins started along c. All the others leave it out.", "Moments that are too large can reverse the polarisation's sign, as they do in iron.", "In our tests r²SCAN made most magnetic metals' net moments too large, a few by over half. A weak moment can be several times too large, and even a large one may not be real."], "caution": "Some of these results are doubtful; see the notes after them.", "structure": {"cell": {"a": 6.931, "c": 6.494}, "sites": [["Ni", "3a", 0, 0, 0], ["Ni", "9b", 0.0463, 0.2328, 0.6748], ["Pt", "9b", 0.1426, 0.7227, 0.0058]], "relaxed_in": "r²SCAN", "starting_structure": "a calculated one from the Alexandria database"}, "values": {"magnetic_order": "ferromagnetic", "kind_of_order_is_decided_in_this_method": true, "net_moment_μB_per_formula_unit": 4.45, "magnetisation_T": 0.58, "site_moments_μB": {"Ni1": 0.91, "Ni2": 0.93, "Pt": 0.36}, "spin_polarisation_at_fermi_level_percent": -74, "with_spin_orbit": {"sizes_of_spin_moments_μB": {"Ni": 0.9, "Pt": 0.35}, "net_spin_moment_μB_per_formula_unit": 4.29}, "without_it_on_the_same_k_points": {"sizes_of_spin_moments_μB": {"Ni": 0.91, "Pt": 0.36}, "net_spin_moment_μB_per_formula_unit": 4.38}, "list_of_orders": [{"order": "parallel spins", "energy_meV_per_magnetic_atom": 0}, {"order": "spins opposed in none of the Ni2–Ni2 pairs at 2.56 Å, half of the Ni1–Ni2 pairs at 2.58 Å and none at 2.65 Å (0.2 μB on only half of the Pt)", "energy_meV_per_magnetic_atom": 68}, {"order": "spins opposed in none of the Ni2–Ni2 pairs at 2.56 Å, all of the Ni1–Ni2 pairs at 2.58 Å and none at 2.65 Å (0.1 μB on Pt)", "energy_meV_per_magnetic_atom": 87}]}, "ground_state": {"method": "r²SCAN", "program": "dft", "energy_above_hull_meV_per_atom": 49}, "notes_on_the_results": {"notes": ["By their coarse meshes of k-points, the list's energies can be several meV off.", "The polarisation is averaged over about 0.1 eV, and is negative since it favours the minority spin.", "Another structure of this formula, one from Alexandria in space group Immm, lies 43 meV per atom below the crystal.", "This is the lowest state found from 11 collinear starts. The list's distances and energies, per Ni, are from rougher runs with fewer k-points, on the structure relaxed from parallel spins. With the two compared states relaxed and with the full k-points, the best other state lies 68 meV per Ni higher. The list leaves out further states, from +89 up."]}}